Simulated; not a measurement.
{"formula": "Li2Ba2PuO6", "space_group": "R-3m", "property": "relaxed structure and formation energy", "method": {"name": "r²SCAN", "program": "dft", "known_error": "On compounds of Pa to Cm in our tests, with or without rVV10, it missed over 50 measured formation enthalpies by 0.07 to 0.08 eV per atom and 147 volumes by 2.2% on average."}, "notes": ["A learned potential took the relaxation's first steps, and DFT finished it. No distortion of lower symmetry was looked for, except any that an order of spins or orbitals brings, so the crystal may be unstable against one.", "The values with spin–orbit coupling rest on a further run, with no atom moved and the spins started along c. All the others leave it out. With Pa to Cm we haven't tested the coupling's effect on the formation energy against measurement, and it can differ much between functionals and between programs.", "The hull is built from a list of measured and predicted phases of these elements, in the same method. Most of those were relaxed by a learned potential and then loosely by DFT, which in a few left the potential's cell as it was.", "In our tests the cohesive energies of Th to Cm missed by up to 1 eV per atom.", "The density takes Pu's mass number as 244.", "The formation energy is relative to bcc Li, bcc Ba, distorted δ-Pu (not its usual form, antiferromagnetic in r²SCAN, unlike the real metal) and O₂ molecules.", "Our list of phases has no other structure of this formula, so none was compared.", "A partly filled 5f shell has several states in r²SCAN, and a calculation can end in one that is up to 0.1 eV per atom above the lowest, with another gap and another ranking of the magnetic orders.", "The moments on plutonium are the spins alone, without the orbital moment, which opposes the spin and is usually as large or larger. The real moments on plutonium, and their order, may be quite different, or they may vanish.", "Plutonium has no stable isotope, so this crystal is radioactive.", "Its gap is called direct or indirect in the zone of the magnetic cell, which is twice as large as the crystal's primitive cell and folds its bands. r²SCAN puts the filled 5f levels of plutonium too high and the empty ones too low, so the real gap may be much wider than r²SCAN's, as it was by 1.5 to 2 eV in our tests of three dioxides.", "r²SCAN can choose the wrong magnetic order, or give one to a crystal that really has none."], "caution": "Some of these results are doubtful; see the notes after them.", "values": {"formation_energy_eV_per_atom": -2.727, "energy_above_hull_meV_per_atom": 29, "cohesive_energy_eV_per_atom": 5.23, "band_gap_eV": 0.84, "gap_is_direct": false, "least_direct_gap_eV": 0.89, "density_g_per_cm3": 6.48, "volume_Å3_per_atom": 14.65, "magnetic_order": "antiferromagnetic", "kind_of_order_is_decided_in_this_method": false, "net_moment_μB_per_formula_unit": 0.0, "formation_energy_with_spin_orbit_eV_per_atom": -2.763, "band_gap_with_spin_orbit_eV": 1.21, "dimensions_of_bonding": 3, "is_polar": false, "nearest_neighbours_Å": {"Li–O": 1.8, "Pu–O": 2.06, "Ba–O": 2.85}, "neighbours": {"Li": "3 O at 1.80 Å [LiO₃ trigonal plane]", "Ba": "9 O (3 at 2.85 and 6 at 2.99 Å) [3 more O at 3.49 Å]", "Pu": "6 O at 2.06 Å [PuO₆ octahedron, angles 86 to 94°]", "O": "1 Li at 1.80 Å, 1 Pu at 2.06 Å and 3 Ba (1 at 2.85 and 2 at 2.99 Å)"}, "shortest_distances_of_other_pairs_Å": {"Li–Li": 2.42, "Li–Ba": 3.17, "Ba–Pu": 3.62, "Li–Pu": 3.71, "Ba–Ba": 3.91}, "lowest_mixture_of_other_formulas": [{"formula": "LiBa2PuO6", "space_group": "C2/m", "share_of_atoms": 0.455, "formation_energy_eV_per_atom": -2.827, "structure_is_from": "Alexandria"}, {"formula": "Ba3PuO6", "space_group": "P2_1/c", "share_of_atoms": 0.227, "formation_energy_eV_per_atom": -3.014, "structure_is_by_analogy": true}, {"formula": "Li2O", "space_group": "Fm-3m", "share_of_atoms": 0.204, "formation_energy_eV_per_atom": -1.982, "structure_is_from": "the Materials Project"}, {"formula": "BaPuO3", "space_group": "Pnma", "share_of_atoms": 0.114, "formation_energy_eV_per_atom": -3.34, "structure_is_from": "the Materials Project"}], "energy_above_that_mixture_meV_per_atom": 29}, "structure": {"cell": {"a": 5.905, "c": 16.014}, "sites": [["Li", "6c", 0, 0, 0.4243], ["Ba", "6c", 0, 0, 0.2263], ["Pu", "3a", 0, 0, 0], ["O", "18h", 0.1579, 0.8421, 0.0798]], "relaxed_in": "r²SCAN", "before_relaxation": {"source": "a calculated one from the Alexandria database", "space_group": "R-3m", "cell": {"a": 5.987, "c": 16.158}, "sites": [["Li", "6c", 0, 0, 0.4237], ["Ba", "6c", 0, 0, 0.2259], ["Pu", "3a", 0, 0, 0], ["O", "18h", 0.1574, 0.8426, 0.0791]]}}, "notes_on_the_results": {"notes": ["Through its 3 O, Li shares edges with 3 Ba, and corners with 3 Ba and 3 Pu. Through its 9 O, Ba shares faces with 3 Ba and 1 Pu, edges with 3 Li and 3 Pu, and corners with 3 Li and 6 Ba. Through its 6 O, Pu shares faces with 2 Ba, edges with 6 Ba, and corners with 6 Li.", "The magnetic order is undecided, since the lowest states are too close to rank with confidence.", "The gap depends on the order: in r²SCAN and on the same k-points, another state, with a net moment of 2.0 μB per formula unit, has a gap that is 0.09 eV narrower.", "The moments vanish in a run with spin–orbit coupling, so the magnetic order that is given may exist only without it."]}, "run_times": {"relaxation_and_ground_state": ["The learned potential PET-OMat, first guess at the structure, which DFT may not use (11 atoms): 8 s on 4 vCPUs (AMD EPYC).", "r²SCAN single point, 7 runs: from 7 s (11 atoms, 5×5×5 k-mesh, light settings) to 54 s (11 atoms, 400 k-points, spin-polarised) on 4 vCPUs (Intel Xeon), summing to 3.5 min.", "r²SCAN single point, 7 runs (spin-polarised): from 14 s (11 atoms, 4×4×4 k-mesh) to 91 s (22 atoms, 64 k-points, light settings) on 16 vCPUs (Intel Xeon), summing to 3.9 min.", "r²SCAN relaxation (11 atoms, 5×5×5 k-mesh, spin-polarised, 7 steps): 33 s on 16 vCPUs (Intel Xeon).", "r²SCAN single point with band energies, 3 runs (22 atoms, spin-polarised): from 16 s (49 k-points, bands at 8 k-points) to 41 s (200 k-points, bands at 20 k-points) on 16 vCPUs (Intel Xeon), summing to 94 s.", "r²SCAN+SOC single point with band energies, 5 runs (22 atoms, 49 k-points): from 2.4 min to 7.0 min (both of those: bands at 8 k-points) on 16 vCPUs (Intel Xeon), summing to 22 min.", "Together these used 7.6 vCPU-hours."]}}